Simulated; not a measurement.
{"formula": "ZnBr2", "space_group": "I4_1/acd", "property": "point defect", "of": {"defect": "In on Zn's site"}, "method": {"name": "HSE06 supercell at one k-point, with the atoms held where r²SCAN+rVV10 left them after a search in PBEsol, and corrected for its size", "program": "VASP 6.6.1, with our DFT code for the band gap and the permittivities, and pydefect 0.10.1 for the correction"}, "notes": ["Charges from +1 to −1 were calculated, in a supercell of 48 atoms whose images lie 11.2 Å apart. There, at one mean-value k-point, away from Γ, VASP relaxed twelve defect structures with PBEsol, and then, with r²SCAN+rVV10, the best at each charge that the defect held. A relaxation stops, often at its first step in the second functional, once it is predicted to gain under 4 meV more in the first or 8 meV in the second, and that gain is counted. One that runs out of steps may have up to 50 meV left. The size correction (after Kumagai and Oba) uses a static permittivity of 4.9 to 5.4 by axis.", "Only the nearest neighbours are listed, so longer bonds may be left out.", "The remaining notes are on the crystal's structure and ground state.", "The gap of a halide in r²SCAN+rVV10 is typically 25 to 35% too narrow, by our tests."], "caution": "Some of these results are doubtful; see the notes after them.", "structure": {"origin_choice": 2, "cell": {"a": 11.204, "c": 21.837}, "sites": [["Zn", "32g", 0.1159, 0.1244, 0.3128], ["Br", "16d", 0, 0.25, 0.0042], ["Br", "16e", 0.2429, 0, 0.25], ["Br", "32g", 0.0082, -0.0015, 0.8755]], "relaxed_in": "r²SCAN+rVV10", "starting_structure": "a measured one from the Crystallography Open Database"}, "values": {"host_band_gap_eV": 4.51, "stable_charges": [1, 0, -1], "transition_levels": [{"charges": "+1/0", "above_valence_band_eV": 2.91, "below_conduction_band_eV": 1.6}, {"charges": "0/-1", "above_valence_band_eV": 3.21, "below_conduction_band_eV": 1.3}]}, "ground_state": {"method": "r²SCAN+rVV10", "program": "our DFT code", "energy_above_hull_meV_per_atom": 0, "magnetic_order": "none"}, "notes_on_the_results": {"notes": ["VASP then ran HSE06 on three of the defect's structures and on the perfect cell, with the atoms held. Those are the states that were stable in r²SCAN or might become so, and the hybrid hasn't tested any other charge. The valence-band top is the perfect cell's highest level, moved by r²SCAN's step from its k-point to the true top, and the gap of 4.5 eV is HSE06's by our DFT code.", "As the Fermi level rises through the gap, the defect's charge goes from +1 to 0, then −1. (+1/0) lies 2.91 eV above the valence-band top and 1.60 eV below the conduction-band bottom. (0/−1) lies 3.21 eV above the valence-band top and 1.30 eV below the conduction-band bottom.", "Counting from the valence-band top, the study from r²SCAN+rVV10's energies, in the same gap, has (+1/0) at 2.80 eV; (0/−1) at 3.16 eV.", "At a charge of +1, it has 4 Br at 2.54 Å, where Zn had 4 Br at 2.41 Å. At a charge of 0, with one unpaired electron and 44% of the atoms' spin on one In, it has 4 Br at 2.71 to 2.74 Å, where Zn had 4 Br at 2.41 Å. At a charge of −1, it has 5 Br at 2.93 to 3.46 Å and 1 Zn at 3.35 Å, where Zn had 4 Br at 2.41 Å, and lies 1.3 Å off the site, and 2 Br atoms have moved 0.7 to 0.8 Å away from the defect's site.", "HSE06 often makes so wide a gap too narrow, by a few tenths of an eV or, in the widest, by over 2 eV, so levels may lie further from one edge or both than is given, and one just inside the true gap may be missed.", "Another form of this crystal is 1 meV per atom lower, so this one may be unstable to a distortion that this supercell can't hold."], "on_the_method": {"known_error": "Twenty donors' levels were 0.13 eV from measured ones on average, but the eight deeper than 0.1 eV were 0.3 off and the worst 1.2."}}, "run_times": {"this_property": ["Our DFT code, r²SCAN single point (48 atoms, 2×2×2 k-mesh): 24 s on 4 vCPUs (AMD EPYC).", "Our DFT code, r²SCAN single point (48 atoms, 32 k-points): 14 s on 16 vCPUs (AMD EPYC).", "Our DFT code, r²SCAN single point with band energies, 3 runs (48 atoms): from 7 s (2×2×2 k-mesh, bands at 3 k-points) to 24 s (2×2×2 k-mesh, bands at 20 k-points) on 16 vCPUs (AMD EPYC), summing to 40 s.", "Our DFT code, HSE06 single point (48 atoms, 9 k-points): 2.9 min on 32 vCPUs (Intel Xeon).", "Our DFT code, r²SCAN DFPT Γ-point phonons, permittivity and Born charges with their ground state (48 atoms, 2×2×2 k-mesh, further k-points of its own for the field's response): 82 s on 16 vCPUs (AMD EPYC).", "pydefect, finite-size charge corrections, 13 runs: 2 s each on 4 vCPUs, summing to 26 s.", "Its runs, timed or not, include those on the perfect crystal, and the semilocal search for the defect's structures."]}}